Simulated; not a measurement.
{"material": "amorphous Ga₀.₆Hf₀.₄O₁.₀₃N₀.₄₄ on SiGe₃", "family": "amorphous insulators on silicon, germanium and other cubic channels", "design": {"channel": "SiGe3", "host": "Ga", "guest": "Hf", "share": 0.4, "nitrogen": 0.3}, "what": "one periodic stack of amorphous Ga₀.₆Hf₀.₄O₁.₀₃N₀.₄₄ and SiGe₃(001), with two interfaces", "formula": "Ga33Hf22Ge64N29O66Si24", "method": "A stack is periodic, with two abrupt interfaces on SiGe₃(001), and has no native oxide, interlayer, hydrogen or fixed charge. The insulator has just enough extra anions to take the electrons of the faces' cut bonds. The channel is an unstrained, ordered cell of eight atoms, and not a random alloy. The insulator was melted and quenched between the faces by the learned potential PET-MAD, with every mass set to 25 u, under restraints that keep the channel whole, its back bonds free of anions, the anions apart and the film unpolarised. Then r²SCAN relaxed it for up to about eight steps at one k-point, with the channel's inner planes held, and lined up the two sides by the potentials at their atoms. The insulator's edges are medians over 6 cells of the glass alone, which PET-MAD quenched and r²SCAN relaxed. They are from PBE0 with 1/ε∞ of exact exchange, in one snapshot of PET-MAD's zero-point and 300 K vibrations. The channel's edges are HSE06's at r²SCAN's lattice, with the valence edge raised as spin–orbit coupling raises r²SCAN's. The code is our DFT code, but for the channel's lattice and spin–orbit shift and the glass's ε∞, which are VASP's.", "check_against_measurements": {"summary": "This method failed its check, against internal photoemission from one group on 12 channels and photoemission from seven groups on silicon. Between channels, a change in the insulator's conduction edge over the channel's valence edge was 0.68 eV off (root mean square), where 0.5 was allowed and predicting no change gives 0.70. A change of insulator was 0.69 eV off for electrons, against 0.64, and 0.87 for holes, against 0.92. Without silica, both were about twice as far off as predicting no change. Against internal photoemission, the conduction edges of insulators other than silica lay 0.5 eV too low on silicon, on average, and 0.5 eV too high on germanium. Barriers for holes were 0.7 eV too high on average, and Al₂O₃'s and HfO₂'s on silicon 0.9 to 2.3 eV too high. Nine of the alloy channels weren't compared, SiGe among them. The channel's gap, which the barrier for electrons subtracts, is unchecked, as are the density, the permittivity and the bonds.", "properties": {}}, "caveats": ["The potential feels no long-range field, and it sets where the ions near the interface end up, and so the interface's dipole. Melting eight pairs again in r²SCAN moved their mean barriers by up to 0.7 eV, and the standard errors leave that out.", "A stack has a gap if r²SCAN gives it over 0.3 eV at its one k-point. The others are averaged in, and the mean is unsound if they are the majority.", "By our own rule, a cell is partly crystallised if its cations' strongest Bragg peak is over half a perfect crystal's. Glassy ones have 0.15 to 0.4 of it, and some lie between.", "The hybrid's gaps of these glasses can miss those of real films by about 2 eV either way. Silica's is 9.9 eV against a measured 8.9 (Afanas'ev and Stesmans, 2000)."], "this_stack": {"electron_barrier_ev": 0.969, "hole_barrier_ev": 2.352, "r2scan_gap_at_one_k_point_ev": 0.411}, "mean_of_all_stacks": {"electron_barrier_ev": 0.94, "hole_barrier_ev": 2.383, "percent_with_a_gap": 70.0}, "partly_crystallised": false, "strongest_bragg_peak_of_the_cations": 0.182, "mean_atom_of_the_channel_faces": {"bonds_to_insulator_anions": 1.938, "bonds_to_insulator_cations": 0.0, "bonds_along_the_face": 0.0, "share_with_under_four_bonds": 0.125}, "largest_force_left_ev_angstrom": 0.073, "quench_ps": 14.4, "structure_from_learned_potential": {"lattice_angstrom": [[11.229, 0.0, 0.0], [0.0, 11.229, 0.0], [0.0, 0.0, 31.307]], "sites_fractional": [["Ge", 0.0353, 0.0266, 0.4531], ["Ge", 0.2388, 0.2454, 0.4493], ["Ge", 0.0038, 0.4659, 0.4633], ["Ge", 0.2812, 0.7831, 0.4593], ["Ge", 0.5057, 0.9772, 0.4489], ["Ge", 0.7762, 0.2843, 0.4408], ["Ge", 0.5338, 0.5028, 0.4414], ["Ge", 0.7419, 0.72, 0.445], ["Ge", 0.3781, 0.1196, 0.4075], ["Ge", 0.3707, 0.6228, 0.4096], ["Ge", 0.8786, 0.1173, 0.4064], ["Ge", 0.8938, 0.6062, 0.4068], ["Si", 0.1232, 0.3753, 0.4045], ["Si", 0.1381, 0.8832, 0.4075], ["Si", 0.6349, 0.3741, 0.3941], ["Si", 0.6304, 0.8641, 0.4013], ["Si", 0.254, 0.0014, 0.3603], ["Si", 0.2461, 0.5008, 0.3619], ["Si", 0.7485, 0.9977, 0.3603], ["Si", 0.7594, 0.5067, 0.3573], ["Ge", 0.9993, 0.2513, 0.3601], ["Ge", 0.0051, 0.7522, 0.3632], ["Ge", 0.4978, 0.2454, 0.3592], ["Ge", 0.4959, 0.7463, 0.3598], ["Ge", 0.1264, 0.1236, 0.3138], ["Ge", 0.3736, 0.3764, 0.3138], ["Ge", 0.1264, 0.6236, 0.3138], ["Ge", 0.3736, 0.8764, 0.3138], ["Ge", 0.6264, 0.1236, 0.3138], ["Ge", 0.8736, 0.3764, 0.3138], ["Ge", 0.6264, 0.6236, 0.3138], ["Ge", 0.8736, 0.8764, 0.3138], ["Ge", 0.0014, 0.9986, 0.268], ["Ge", 0.2486, 0.2514, 0.268], ["Ge", 0.0014, 0.4986, 0.268], ["Ge", 0.2486, 0.7514, 0.268], ["Ge", 0.5014, 0.9986, 0.268], ["Ge", 0.7486, 0.2514, 0.268], ["Ge", 0.5014, 0.4986, 0.268], ["Ge", 0.7486, 0.7514, 0.268], ["Ge", 0.3736, 0.1236, 0.2232], ["Ge", 0.3736, 0.6236, 0.2232], ["Ge", 0.8736, 0.1236, 0.2232], ["Ge", 0.8736, 0.6236, 0.2232], ["Si", 0.1264, 0.3764, 0.2232], ["Si", 0.1264, 0.8764, 0.2232], ["Si", 0.6264, 0.3764, 0.2232], ["Si", 0.6264, 0.8764, 0.2232], ["Si", 0.2486, 0.9986, 0.1793], ["Si", 0.2486, 0.4986, 0.1793], ["Si", 0.7486, 0.9986, 0.1793], ["Si", 0.7486, 0.4986, 0.1793], ["Ge", 0.0014, 0.2514, 0.1793], ["Ge", 0.0014, 0.7514, 0.1793], ["Ge", 0.5014, 0.2514, 0.1793], ["Ge", 0.5014, 0.7514, 0.1793], ["Ge", 0.1264, 0.1236, 0.1345], ["Ge", 0.3736, 0.3764, 0.1345], ["Ge", 0.1264, 0.6236, 0.1345], ["Ge", 0.3736, 0.8764, 0.1345], ["Ge", 0.6264, 0.1236, 0.1345], ["Ge", 0.8736, 0.3764, 0.1345], ["Ge", 0.6264, 0.6236, 0.1345], ["Ge", 0.8736, 0.8764, 0.1345], ["Ge", 0.0032, 0.9976, 0.0884], ["Ge", 0.2509, 0.2501, 0.084], ["Ge", 0.0021, 0.4962, 0.0829], ["Ge", 0.2449, 0.7541, 0.087], ["Ge", 0.5007, 0.9988, 0.0875], ["Ge", 0.7527, 0.2514, 0.0885], ["Ge", 0.4942, 0.5065, 0.091], ["Ge", 0.7569, 0.7456, 0.0885], ["Ge", 0.3643, 0.1043, 0.0371], ["Ge", 0.3741, 0.6305, 0.0434], ["Ge", 0.8808, 0.1234, 0.0436], ["Ge", 0.8633, 0.6148, 0.0368], ["Si", 0.1375, 0.3807, 0.0346], ["Si", 0.1212, 0.875, 0.0406], ["Si", 0.6238, 0.3878, 0.0501], ["Si", 0.641, 0.8816, 0.0476], ["Si", 0.2189, 0.9906, 0.9871], ["Si", 0.2612, 0.5203, 0.9918], ["Si", 0.7732, 0.9826, 0.0003], ["Si", 0.7008, 0.5177, 0.9957], ["Ge", 0.029, 0.2184, 0.9942], ["Ge", 0.9782, 0.7672, 0.9936], ["Ge", 0.5089, 0.2479, 0.0112], ["Ge", 0.5281, 0.7461, 0.0053], ["N", 0.5603, 0.2735, 0.9583], ["O", 0.9166, 0.195, 0.5478], ["Ga", 0.463, 0.7472, 0.7236], ["Ga", 0.1079, 0.6702, 0.5358], ["Ga", 0.5807, 0.6603, 0.6349], ["O", 0.7742, 0.9659, 0.5578], ["N", 0.4831, 0.4294, 0.5721], ["Ga", 0.4522, 0.05, 0.6224], ["O", 0.0195, 0.9165, 0.7953], ["Ga", 0.5859, 0.5345, 0.5349], ["Hf", 0.5851, 0.6986, 0.9125], ["O", 0.1521, 0.2962, 0.8946], ["Hf", 0.404, 0.7833, 0.5557], ["O", 0.7448, 0.523, 0.5518], ["Ga", 0.1185, 0.425, 0.5711], ["N", 0.7604, 0.428, 0.9582], ["N", 0.9857, 0.3959, 0.8172], ["O", 0.412, 0.8224, 0.813], ["O", 0.4357, 0.9864, 0.678], ["Ga", 0.9554, 0.0253, 0.6715], ["O", 0.5076, 0.6774, 0.5291], ["Ga", 0.0412, 0.2584, 0.6952], ["Ga", 0.1496, 0.6505, 0.6355], ["Hf", 0.9526, 0.5824, 0.7022], ["N", 0.7471, 0.4841, 0.8333], ["O", 0.956, 0.4578, 0.8989], ["Ga", 0.5884, 0.4491, 0.8404], ["N", 0.3856, 0.7301, 0.8922], ["Hf", 0.8209, 0.1124, 0.594], ["O", 0.066, 0.6001, 0.4854], ["N", 0.1979, 0.5716, 0.5832], ["N", 0.4259, 0.2208, 0.6298], ["N", 0.7638, 0.6835, 0.913], ["Hf", 0.4245, 0.1785, 0.8511], ["O", 0.188, 0.235, 0.6657], ["O", 0.4189, 0.173, 0.5318], ["O", 0.1806, 0.813, 0.6268], ["Hf", 0.8566, 0.3765, 0.5442], ["O", 0.5104, 0.0843, 0.7988], ["N", 0.2679, 0.9071, 0.9456], ["O", 0.4028, 0.8787, 0.4793], ["Ga", 0.8966, 0.7666, 0.8941], ["O", 0.8667, 0.8801, 0.9855], ["Ga", 0.8781, 0.8631, 0.5254], ["O", 0.0026, 0.4166, 0.7145], ["O", 0.824, 0.5428, 0.6572], ["N", 0.8485, 0.3883, 0.475], ["Ga", 0.6673, 0.1636, 0.8015], ["O", 0.0853, 0.9435, 0.7003], ["O", 0.2762, 0.0248, 0.6206], ["Ga", 0.0871, 0.3758, 0.7701], ["O", 0.6954, 0.9727, 0.6445], ["O", 0.566, 0.286, 0.8271], ["Hf", 0.7015, 0.0219, 0.8934], ["N", 0.172, 0.2696, 0.5715], ["O", 0.6384, 0.7029, 0.8262], ["Hf", 0.7497, 0.2416, 0.95], ["Hf", 0.4178, 0.9182, 0.9065], ["Ga", 0.9803, 0.863, 0.7387], ["N", 0.3927, 0.255, 0.73], ["O", 0.2453, 0.7594, 0.5174], ["N", 0.0878, 0.2183, 0.7511], ["O", 0.3083, 0.2586, 0.8088], ["O", 0.3335, 0.4499, 0.9523], ["Ga", 0.034, 0.5307, 0.8522], ["Hf", 0.9892, 0.2739, 0.8799], ["O", 0.0406, 0.3826, 0.5161], ["O", 0.2958, 0.3529, 0.4854], ["Ga", 0.2515, 0.1866, 0.6117], ["O", 0.7344, 0.8131, 0.765], ["N", 0.222, 0.4757, 0.7669], ["Ga", 0.8295, 0.4021, 0.7887], ["O", 0.9856, 0.9589, 0.4998], ["Hf", 0.6826, 0.9061, 0.7037], ["Hf", 0.4606, 0.0766, 0.7347], ["Ga", 0.0783, 0.2108, 0.5276], ["N", 0.5006, 0.9351, 0.5774], ["Ga", 0.0208, 0.8476, 0.607], ["Ga", 0.3651, 0.5175, 0.6041], ["Hf", 0.252, 0.9244, 0.6761], ["O", 0.8598, 0.9287, 0.7074], ["O", 0.5185, 0.8314, 0.9549], ["N", 0.9378, 0.6749, 0.8427], ["Ga", 0.6639, 0.8872, 0.5938], ["N", 0.7018, 0.7293, 0.6031], ["N", 0.5971, 0.6185, 0.9772], ["Hf", 0.3354, 0.6546, 0.8337], ["O", 0.7604, 0.3058, 0.5928], ["Ga", 0.0539, 0.7478, 0.808], ["Ga", 0.9047, 0.0024, 0.83], ["Hf", 0.5871, 0.316, 0.6163], ["Hf", 0.8485, 0.6257, 0.598], ["O", 0.325, 0.4608, 0.6567], ["Ga", 0.4162, 0.3316, 0.5245], ["O", 0.4407, 0.5065, 0.8242], ["O", 0.6252, 0.1426, 0.5873], ["N", 0.1289, 0.1454, 0.4761], ["O", 0.021, 0.7631, 0.9359], ["O", 0.6675, 0.3121, 0.6795], ["Hf", 0.7906, 0.655, 0.792], ["O", 0.1381, 0.61, 0.6917], ["N", 0.7207, 0.058, 0.9584], ["O", 0.9806, 0.6937, 0.6426], ["N", 0.7855, 0.5228, 0.7433], ["O", 0.9429, 0.2379, 0.9458], ["O", 0.3946, 0.3303, 0.887], ["O", 0.5945, 0.8719, 0.8793], ["N", 0.7337, 0.0224, 0.8225], ["Hf", 0.2635, 0.9158, 0.8087], ["O", 0.7641, 0.2585, 0.7668], ["O", 0.959, 0.4753, 0.5836], ["Ga", 0.5419, 0.0732, 0.5402], ["O", 0.5899, 0.7465, 0.6862], ["O", 0.8605, 0.9229, 0.8824], ["Hf", 0.3748, 0.4002, 0.7745], ["N", 0.9611, 0.9972, 0.6141], ["O", 0.4141, 0.6067, 0.7482], ["O", 0.576, 0.5077, 0.8984], ["N", 0.9634, 0.7027, 0.7536], ["O", 0.5297, 0.89, 0.7468], ["O", 0.7587, 0.2074, 0.8896], ["O", 0.1327, 0.1043, 0.9764], ["O", 0.5346, 0.4243, 0.4918], ["O", 0.3132, 0.7749, 0.702], ["Hf", 0.6058, 0.8699, 0.8085], ["O", 0.1932, 0.6276, 0.9679], ["Hf", 0.2045, 0.7407, 0.9168], ["Ga", 0.2526, 0.4199, 0.895], ["O", 0.5191, 0.0783, 0.8947], ["Ga", 0.4861, 0.397, 0.9311], ["O", 0.9885, 0.1277, 0.8482], ["N", 0.2919, 0.0114, 0.7525], ["O", 0.6508, 0.0811, 0.7235], ["O", 0.6008, 0.039, 0.4874], ["O", 0.1706, 0.81, 0.8554], ["Ga", 0.2389, 0.1722, 0.758], ["Ga", 0.3434, 0.308, 0.6753], ["N", 0.9708, 0.7508, 0.5601], ["N", 0.8983, 0.1823, 0.6743], ["N", 0.1978, 0.5656, 0.8706], ["O", 0.3234, 0.0194, 0.8563], ["Ga", 0.7056, 0.4727, 0.6918], ["O", 0.6391, 0.6066, 0.4623], ["O", 0.587, 0.5011, 0.6501], ["Hf", 0.7885, 0.5116, 0.9003], ["Ga", 0.2464, 0.6218, 0.7355], ["Ga", 0.762, 0.2032, 0.7086], ["O", 0.771, 0.7826, 0.4943], ["O", 0.2124, 0.7289, 0.7843], ["O", 0.4239, 0.6802, 0.6103]]}, "structure_after_r2scan": {"lattice_angstrom": [[11.229, 0.0, 0.0], [0.0, 11.229, 0.0], [0.0, 0.0, 31.307]], "sites_fractional": [["Ge", 0.0338, 0.0269, 0.4528], ["Ge", 0.2374, 0.2442, 0.4483], ["Ge", 0.0009, 0.4689, 0.4611], ["Ge", 0.279, 0.7835, 0.458], ["Ge", 0.504, 0.9773, 0.4489], ["Ge", 0.7777, 0.2875, 0.4374], ["Ge", 0.5338, 0.5063, 0.4403], ["Ge", 0.7384, 0.7255, 0.4437], ["Ge", 0.3778, 0.1194, 0.408], ["Ge", 0.3685, 0.6219, 0.4101], ["Ge", 0.8772, 0.1146, 0.4063], ["Ge", 0.8903, 0.6095, 0.4072], ["Si", 0.1233, 0.3738, 0.4048], ["Si", 0.1369, 0.884, 0.4076], ["Si", 0.6315, 0.3758, 0.3932], ["Si", 0.628, 0.8664, 0.4011], ["Si", 0.2542, 0.0013, 0.3602], ["Si", 0.245, 0.5, 0.3614], ["Si", 0.7476, 0.9978, 0.3595], ["Si", 0.7599, 0.5071, 0.3569], ["Ge", 0.9983, 0.2514, 0.3599], ["Ge", 0.0049, 0.7519, 0.3626], ["Ge", 0.4968, 0.2446, 0.3585], ["Ge", 0.4946, 0.7463, 0.3598], ["Ge", 0.1264, 0.1236, 0.3138], ["Ge", 0.3736, 0.3764, 0.3138], ["Ge", 0.1264, 0.6236, 0.3138], ["Ge", 0.3736, 0.8764, 0.3138], ["Ge", 0.6264, 0.1236, 0.3138], ["Ge", 0.8736, 0.3764, 0.3138], ["Ge", 0.6264, 0.6236, 0.3138], ["Ge", 0.8736, 0.8764, 0.3138], ["Ge", 0.0014, 0.9986, 0.268], ["Ge", 0.2486, 0.2514, 0.268], ["Ge", 0.0014, 0.4986, 0.268], ["Ge", 0.2486, 0.7514, 0.268], ["Ge", 0.5014, 0.9986, 0.268], ["Ge", 0.7486, 0.2514, 0.268], ["Ge", 0.5014, 0.4986, 0.268], ["Ge", 0.7486, 0.7514, 0.268], ["Ge", 0.3736, 0.1236, 0.2232], ["Ge", 0.3736, 0.6236, 0.2232], ["Ge", 0.8736, 0.1236, 0.2232], ["Ge", 0.8736, 0.6236, 0.2232], ["Si", 0.1264, 0.3764, 0.2232], ["Si", 0.1264, 0.8764, 0.2232], ["Si", 0.6264, 0.3764, 0.2232], ["Si", 0.6264, 0.8764, 0.2232], ["Si", 0.2486, 0.9986, 0.1793], ["Si", 0.2486, 0.4986, 0.1793], ["Si", 0.7486, 0.9986, 0.1793], ["Si", 0.7486, 0.4986, 0.1793], ["Ge", 0.0014, 0.2514, 0.1793], ["Ge", 0.0014, 0.7514, 0.1793], ["Ge", 0.5014, 0.2514, 0.1793], ["Ge", 0.5014, 0.7514, 0.1793], ["Ge", 0.1264, 0.1236, 0.1345], ["Ge", 0.3736, 0.3764, 0.1345], ["Ge", 0.1264, 0.6236, 0.1345], ["Ge", 0.3736, 0.8764, 0.1345], ["Ge", 0.6264, 0.1236, 0.1345], ["Ge", 0.8736, 0.3764, 0.1345], ["Ge", 0.6264, 0.6236, 0.1345], ["Ge", 0.8736, 0.8764, 0.1345], ["Ge", 0.0027, 0.9969, 0.0883], ["Ge", 0.2503, 0.2491, 0.0842], ["Ge", 0.0002, 0.4962, 0.0828], ["Ge", 0.244, 0.7522, 0.0872], ["Ge", 0.5002, 0.9986, 0.0876], ["Ge", 0.752, 0.2515, 0.0889], ["Ge", 0.4936, 0.5061, 0.0911], ["Ge", 0.7558, 0.7464, 0.0883], ["Ge", 0.36, 0.1, 0.0366], ["Ge", 0.3713, 0.6281, 0.0426], ["Ge", 0.8762, 0.1207, 0.0432], ["Ge", 0.8597, 0.6135, 0.036], ["Si", 0.1338, 0.3776, 0.0344], ["Si", 0.1193, 0.8722, 0.0404], ["Si", 0.6234, 0.3867, 0.0502], ["Si", 0.6367, 0.8795, 0.0469], ["Si", 0.2144, 0.9869, 0.987], ["Si", 0.2559, 0.5173, 0.9917], ["Si", 0.7686, 0.9796, 0.9997], ["Si", 0.6974, 0.5145, 0.9954], ["Ge", 0.0259, 0.2147, 0.9945], ["Ge", 0.9738, 0.7669, 0.9939], ["Ge", 0.5053, 0.2459, 0.0121], ["Ge", 0.5254, 0.7414, 0.005], ["N", 0.5549, 0.267, 0.9588], ["O", 0.9112, 0.2005, 0.5481], ["Ga", 0.4514, 0.7523, 0.7237], ["Ga", 0.101, 0.6726, 0.5348], ["Ga", 0.5699, 0.6652, 0.634], ["O", 0.7677, 0.9704, 0.5581], ["N", 0.4736, 0.4354, 0.571], ["Ga", 0.4437, 0.0554, 0.6222], ["O", 0.0106, 0.9168, 0.795], ["Ga", 0.5798, 0.539, 0.5341], ["Hf", 0.5751, 0.6948, 0.9114], ["O", 0.1469, 0.2973, 0.8923], ["Hf", 0.3986, 0.7878, 0.5533], ["O", 0.739, 0.5282, 0.55], ["Ga", 0.1092, 0.4276, 0.5703], ["N", 0.7564, 0.4256, 0.9576], ["N", 0.9768, 0.3953, 0.8153], ["O", 0.3985, 0.8282, 0.8132], ["O", 0.4265, 0.9895, 0.6778], ["Ga", 0.9432, 0.0257, 0.6712], ["O", 0.5021, 0.6812, 0.5275], ["Ga", 0.0263, 0.2621, 0.6916], ["Ga", 0.1409, 0.6531, 0.6352], ["Hf", 0.9423, 0.5867, 0.7009], ["N", 0.7358, 0.4826, 0.8321], ["O", 0.9473, 0.4542, 0.8971], ["Ga", 0.5783, 0.4441, 0.8395], ["N", 0.3787, 0.7275, 0.8898], ["Hf", 0.8139, 0.1181, 0.5941], ["O", 0.0612, 0.6038, 0.484], ["N", 0.1876, 0.5751, 0.5826], ["N", 0.4145, 0.2261, 0.6289], ["N", 0.7551, 0.6791, 0.9116], ["Hf", 0.4139, 0.1733, 0.851], ["O", 0.1739, 0.2487, 0.6627], ["O", 0.4193, 0.179, 0.5308], ["O", 0.1721, 0.8154, 0.6262], ["Hf", 0.8488, 0.3808, 0.542], ["O", 0.4991, 0.08, 0.799], ["N", 0.2618, 0.9026, 0.9452], ["O", 0.3997, 0.8783, 0.4787], ["Ga", 0.8883, 0.7637, 0.8942], ["O", 0.8623, 0.8781, 0.9845], ["Ga", 0.8719, 0.8686, 0.5249], ["O", 0.9899, 0.4192, 0.7121], ["O", 0.8134, 0.5474, 0.656], ["N", 0.8436, 0.3914, 0.4727], ["Ga", 0.6564, 0.1611, 0.7991], ["O", 0.0743, 0.9432, 0.6994], ["O", 0.2654, 0.03, 0.6213], ["Ga", 0.0743, 0.3762, 0.7671], ["O", 0.6877, 0.9693, 0.6453], ["O", 0.5526, 0.2832, 0.8239], ["Hf", 0.6933, 0.0205, 0.8931], ["N", 0.1686, 0.2744, 0.5689], ["O", 0.6203, 0.7007, 0.8253], ["Hf", 0.7473, 0.2394, 0.9504], ["Hf", 0.4088, 0.9138, 0.9057], ["Ga", 0.9701, 0.8644, 0.7383], ["N", 0.3764, 0.2529, 0.7286], ["O", 0.2401, 0.7599, 0.5157], ["N", 0.0711, 0.218, 0.7476], ["O", 0.2918, 0.2499, 0.8088], ["O", 0.3282, 0.4464, 0.9524], ["Ga", 0.0269, 0.5282, 0.8509], ["Hf", 0.9836, 0.2724, 0.8794], ["O", 0.0342, 0.3878, 0.5149], ["O", 0.2935, 0.3554, 0.4832], ["Ga", 0.2411, 0.1907, 0.6106], ["O", 0.721, 0.8135, 0.7657], ["N", 0.2125, 0.4741, 0.7656], ["Ga", 0.8197, 0.4014, 0.7879], ["O", 0.982, 0.9646, 0.5004], ["Hf", 0.6716, 0.9086, 0.7042], ["Hf", 0.4467, 0.0762, 0.7349], ["Ga", 0.0708, 0.215, 0.5259], ["N", 0.4927, 0.9388, 0.5771], ["Ga", 0.0137, 0.8513, 0.606], ["Ga", 0.3549, 0.5236, 0.6026], ["Hf", 0.2419, 0.9251, 0.6753], ["O", 0.8481, 0.9367, 0.7095], ["O", 0.5103, 0.8251, 0.9543], ["N", 0.9283, 0.6714, 0.8425], ["Ga", 0.6561, 0.8902, 0.5937], ["N", 0.6924, 0.7312, 0.6021], ["N", 0.5916, 0.613, 0.977], ["Hf", 0.3323, 0.6534, 0.8293], ["O", 0.7453, 0.3105, 0.5888], ["Ga", 0.0406, 0.7474, 0.8077], ["Ga", 0.8941, 0.002, 0.8297], ["Hf", 0.5758, 0.3216, 0.6156], ["Hf", 0.84, 0.6291, 0.5967], ["O", 0.319, 0.4688, 0.656], ["Ga", 0.4109, 0.3369, 0.5233], ["O", 0.4304, 0.4996, 0.8232], ["O", 0.6165, 0.1427, 0.5902], ["N", 0.1249, 0.1478, 0.4753], ["O", 0.0136, 0.7573, 0.936], ["O", 0.6557, 0.3157, 0.6783], ["Hf", 0.7765, 0.6539, 0.7919], ["O", 0.1269, 0.6126, 0.6917], ["N", 0.7147, 0.0547, 0.9578], ["O", 0.9716, 0.6963, 0.6419], ["N", 0.7735, 0.5244, 0.7426], ["O", 0.9403, 0.2357, 0.9457], ["O", 0.3894, 0.327, 0.8865], ["O", 0.5887, 0.8696, 0.8795], ["N", 0.7235, 0.0227, 0.8222], ["Hf", 0.2459, 0.917, 0.8096], ["O", 0.7551, 0.2584, 0.7653], ["O", 0.9493, 0.4761, 0.583], ["Ga", 0.538, 0.0757, 0.5407], ["O", 0.579, 0.748, 0.6863], ["O", 0.851, 0.9197, 0.8816], ["Hf", 0.3593, 0.3875, 0.7765], ["N", 0.9541, 0.0008, 0.6136], ["O", 0.3996, 0.6242, 0.7549], ["O", 0.5695, 0.5016, 0.8979], ["N", 0.9494, 0.7045, 0.7533], ["O", 0.5179, 0.893, 0.7467], ["O", 0.7531, 0.2092, 0.8902], ["O", 0.1283, 0.1009, 0.9761], ["O", 0.5321, 0.4283, 0.4907], ["O", 0.3037, 0.7741, 0.6999], ["Hf", 0.5923, 0.87, 0.8086], ["O", 0.1866, 0.6227, 0.9672], ["Hf", 0.196, 0.734, 0.9148], ["Ga", 0.2487, 0.4202, 0.894], ["O", 0.5106, 0.0747, 0.8935], ["Ga", 0.4811, 0.3908, 0.9315], ["O", 0.9798, 0.1261, 0.8478], ["N", 0.2778, 0.0092, 0.7519], ["O", 0.6384, 0.0843, 0.7237], ["O", 0.5973, 0.0388, 0.488], ["O", 0.1554, 0.8121, 0.8561], ["Ga", 0.2206, 0.1674, 0.7552], ["Ga", 0.3314, 0.3145, 0.6743], ["N", 0.9635, 0.7538, 0.5592], ["N", 0.8828, 0.1834, 0.6708], ["N", 0.1922, 0.5653, 0.8691], ["O", 0.3097, 0.0193, 0.8568], ["Ga", 0.696, 0.4765, 0.6903], ["O", 0.636, 0.612, 0.4609], ["O", 0.5767, 0.5055, 0.649], ["Hf", 0.7799, 0.5077, 0.8993], ["Ga", 0.2358, 0.6231, 0.7355], ["Ga", 0.7495, 0.2054, 0.7071], ["O", 0.7658, 0.7897, 0.493], ["O", 0.1984, 0.7296, 0.7843], ["O", 0.4147, 0.6859, 0.6081]]}, "definitions": "The barrier for holes is the channel's valence edge less the insulator's, and that for electrons is the insulator's conduction edge less the channel's. By our own rule, the glass's valence edge passes over one filled level for every 20 anions, which in oxides usually puts it 0.2 to 0.7 eV under the highest, and with nitrogen can put it further. Its conduction edge passes over up to as many empty levels that are spread over fewer than ten atoms.", "run_times": ["r²SCAN and HSE06 on the channel's crystal in our DFT code (8 atoms): 227 s on 16 vCPUs (AMD EPYC).", "melt, quench and vibrations of the glass with PET-MAD, 6 runs (119 atoms): 1,330 to 1,937 s each on 4 vCPUs (AMD EPYC, Intel Xeon).", "r²SCAN relaxation of the glass in our DFT code, 6 runs (119 atoms): 323 to 1,341 s each on 16 vCPUs (Intel Xeon).", "levels of the glass in our DFT code, once with HSE06 and twice with dielectric-dependent PBE0, 6 runs (119 atoms): 588 to 1,391 s each on 16 vCPUs (AMD EPYC, Intel Xeon).", "melt and quench of the insulator on the channel with PET-MAD, 10 runs (238 atoms): 553 to 1,222 s each on 16 vCPUs (AMD EPYC, Intel Xeon).", "r²SCAN relaxation of the stack in our DFT code, 10 runs (238 atoms): 267 to 1,088 s each on 16 vCPUs (AMD EPYC, Intel Xeon)."]}